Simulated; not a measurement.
{"formula": "Pu2Br2Cl3", "space_group": "C2/m", "property": "relaxed structure and formation energy", "method": {"name": "r²SCAN+U (U = 1 eV on Pu)", "program": "dft", "known_error": "On 18 oxides and halides of Np and Pu in our tests, each left out of the fit of its elements' energies, it missed measured formation enthalpies by 0.04 eV per atom on average, but, partly against estimated enthalpies, it put some halides 0.05 to 0.27 too low."}, "notes": ["A learned potential took the relaxation's first steps, and DFT finished it. No distortion of lower symmetry was looked for, except any that an order of spins or orbitals brings, so the crystal may be unstable against one.", "The values with spin–orbit coupling rest on a further run, with no atom moved and the spins started along c. All the others leave it out.", "The hull is built from a list of measured and predicted phases of these elements, in the same method. Most of those were relaxed by a learned potential and then loosely by DFT, which in a few left the potential's cell as it was.", "The energies of the metals with a U, and of O₂, F₂ and Cl₂, each have a shift that is fitted to measured formation enthalpies.", "The density takes Pu's mass number as 244.", "A label such as Cl1 counts that element's sites, in the structure's order.", "The formation energy is relative to Pu's fitted energy, solid Br₂ and Cl₂'s fitted energy.", "Our list of phases has no other structure of this formula, so none was compared.", "In our tests, r²SCAN+U put plutonium's dihalides, Pu₂Cl₅ and Pu₂Br₅ 40 to 110 meV per atom below mixtures of the metal and the trihalide. That is doubtful, since a study of the phase diagram of Pu and PuCl₃ found no lower chloride (Los Alamos report LADC-5728).", "The moments on plutonium are the spins alone, without the orbital moment, which opposes the spin and is usually as large or larger. The real moments on plutonium, and their order, may be quite different, and in many such metals they vanish. With five 5f electrons plutonium's real moment is about 1 μB at most, and with six it is zero, so a larger spin here doesn't mean a larger real moment.", "Plutonium has no stable isotope, so this crystal is radioactive.", "The formation energy isn't corrected for spin–orbit coupling.", "r²SCAN+U can choose the wrong magnetic order, or give one to a crystal that really has none."], "caution": "Some of these results are doubtful; see the notes after them.", "structure": {"cell": {"a": 11.996, "b": 4.186, "c": 8.081, "beta": 110.75}, "sites": [["Pu", "4i", 0.3307, 0, 0.7814], ["Br", "4i", 0.3439, 0, 0.1852], ["Cl", "2a", 0, 0, 0], ["Cl", "4i", 0.132, 0, 0.4377]], "relaxed_in": "r²SCAN+U (U = 1 eV on Pu)", "before_relaxation": {"source": "a calculated one from the Alexandria database", "space_group": "C2/m", "cell": {"a": 12.452, "b": 4.096, "c": 8.073, "beta": 112.02}, "sites": [["Pu", "4i", 0.326, 0, 0.7821], ["Br", "4i", 0.3404, 0, 0.1862], ["Cl", "2a", 0, 0, 0], ["Cl", "4i", 0.1336, 0, 0.4345]]}}, "values": {"formation_energy_eV_per_atom": -2.253, "energy_above_hull_meV_per_atom": 14, "band_gap_eV": 0.0, "states_at_fermi_level_per_eV_per_atom": 0.88, "unenhanced_sommerfeld_coefficient_mJ_per_K2_per_mol_of_atoms": 2.08, "density_g_per_cm3": 6.6, "volume_Å3_per_atom": 27.1, "magnetic_order": "ferromagnetic", "kind_of_order_is_decided_in_this_method": false, "net_moment_μB_per_formula_unit": 11.0, "band_gap_with_spin_orbit_eV": 0.0, "states_at_fermi_level_with_spin_orbit_per_eV_per_atom": 0.7, "dimensions_of_bonding": 3, "is_polar": false, "nearest_neighbours_Å": {"Pu–Cl": 2.88, "Pu–Br": 3.04}, "neighbours": {"Pu": "5 Cl (2 at 2.88, 1 at 2.95 and 2 at 3.01 Å) and 4 Br (2 at 3.04, 1 at 3.21 and 1 at 3.82 Å)", "Br": "4 Pu (2 at 3.04, 1 at 3.21 and 1 at 3.82 Å)", "Cl1": "4 Pu at 3.01 Å", "Cl2": "3 Pu (2 at 2.88 and 1 at 2.95 Å)"}, "lowest_mixture_of_other_formulas": [{"formula": "Pu3Br3Cl4", "space_group": "I-43d", "share_of_atoms": 0.476, "formation_energy_eV_per_atom": -2.252, "structure_is_from": "Alexandria"}, {"formula": "Pu2Cl5", "space_group": "C2/c", "share_of_atoms": 0.333, "formation_energy_eV_per_atom": -2.451, "structure_is_from": "OQMD"}, {"formula": "PuBr3", "space_group": "C2/m", "share_of_atoms": 0.191, "formation_energy_eV_per_atom": -1.983, "structure_is_from": "the Materials Project"}], "energy_above_that_mixture_meV_per_atom": 14}, "notes_on_the_results": {"notes": ["The states at the Fermi level are averaged over about 0.1 eV. Its bands overlap so little that this average may be what gives it most of them, so they and the Sommerfeld coefficient are only rough.", "Through its 4 Br and 5 Cl, Pu shares faces with 3 Pu, edges with 4 Pu, and corners with 6 Pu.", "The magnetic order is undecided, since the lowest states are too close to rank with confidence.", "A distortion to a lower symmetry shifts atoms by up to 0.02 Å, which is averaged out in the structure that is given.", "Occupations of the f shells' natural orbitals, out of 1 for each spin, with U = 1 eV on Pu: Pu, majority 1.00, 0.99 × 4, 0.50, 0.03 and minority 0.02 × 3, 0.01 × 4. These 5f orbitals are found without spin–orbit coupling, which would mix them, so the real states are combinations of them.", "The electrons with a U may settle in several states, and this is the lowest that a search found in this cell. The orbitals with a U have less symmetry than the starting structure, and the atoms were free to follow.", "Any gap is under 0.05 eV, as the valence and conduction bands touch or nearly do.", "Spin–orbit coupling's change in the states at the Fermi level is so large that it may come from a sharp peak in the density of states, and is then unreliable.", "The crystal comes out as a metal with its U, which suits insulators: a U favours moments, and an order of charges or orbitals that would open a gap can be missed."]}, "run_times": {"relaxation_and_ground_state": ["The learned potential PET-OMat, first guess at the structure, which DFT may not use (7 atoms): 9 s on 4 vCPUs (AMD EPYC).", "r²SCAN+U single point, 8 runs (7 atoms, spin-polarised): from 76 s to 1.7 min (both of those: 144 k-points, light settings) on 4 vCPUs (Intel Xeon), summing to 12 min.", "r²SCAN+U single point, 20 runs (spin-polarised): from 11 s (14 atoms, 90 k-points, light settings) to 14 min (28 atoms, 48 k-points, light settings) on 16 vCPUs, summing to 81 min.", "r²SCAN+U single point (28 atoms, 120 k-points, spin-polarised): 44 min on 32 vCPUs (Intel Xeon).", "r²SCAN+U search for the lowest filling of the orbitals, 2 runs (spin-polarised, light settings): 87 s (7 atoms, 16 k-points) and 23 min (28 atoms, 6 k-points) on 4 vCPUs (Intel Xeon).", "r²SCAN+U relaxation (7 atoms, 225 k-points, spin-polarised, 9 steps): 4.4 min on 16 vCPUs (Intel Xeon).", "r²SCAN+U relaxation, 3 runs (28 atoms, spin-polarised): from 24 min (36 k-points, 8 steps) to 92 min (120 k-points, 4 steps) on 32 vCPUs, summing to 3.1 h.", "r²SCAN+U relaxation, with its SCF unconverged, 3 runs (28 atoms, spin-polarised): from 7.1 min (36 k-points) to 52 min (120 k-points) on 16 vCPUs, summing to 77 min.", "r²SCAN+U single point, with its SCF unconverged (28 atoms, 120 k-points, spin-polarised): 18 min on 16 vCPUs (Intel Xeon).", "r²SCAN+U single point with band energies, 3 runs (7 atoms, 480 k-points, spin-polarised): from 7.3 min (bands at 667 k-points) to 16 min (bands at 30 k-points) on 16 vCPUs, summing to 39 min.", "r²SCAN+U single point with density of states (7 atoms, 120 k-points, 960-point k-mesh for the density of states, spin-polarised): 5.4 min on 16 vCPUs (Intel Xeon).", "r²SCAN+U+SOC single point with density of states (7 atoms, 120 k-points, 960-point k-mesh for the density of states): 1.8 h on 16 vCPUs (Intel Xeon).", "Together these used 214 vCPU-hours."]}}